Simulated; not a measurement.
{"formula": "Y2Co2Cu", "space_group": "Immm", "property": "surface energy and work function", "of": {"face": "(0 1 1)", "termination": "half a plane of Cu, with Co at 1.07 Å beneath it as cut"}, "method": {"name": "r²SCAN on a slab", "program": "dft", "known_error": "In our r²SCAN tests on four faces of Fe and Ni, work functions were 0.25 to 1.0 eV too low, and Fe's mean surface energy matched measurement; other magnets' are untested."}, "notes": ["The slab was started in the crystal's magnetic order, and no other was tried at the face.", "The surface stress is rough: in our test on one face of a metal, it went from 0.8 to 1.9 N/m with the mesh and the thickness.", "The moments are sizes, for each element's outermost atoms, however deep those lie. Each is within a sphere whose radius is about 0.4 of its atom's shortest bond, so a change in that bond at the face changes the value by that alone.", "The cut leaves half of one plane on each side, and a face that ends in a whole plane can have very different values.", "The slab is bare and stoichiometric. A learned potential (PET-OMat) chose its cut and starting positions, from which r²SCAN relaxed it. A reconstruction may have been missed, and no other thickness was tried.", "The remaining notes are on the crystal's structure and ground state.", "r²SCAN puts the magnetic metals Cr, Fe and Co too low in energy beside many of their compounds, so one that has been made can seem unstable, most of all where that element is among its competing phases.", "r²SCAN can give a metal moments that are too large, or that the real one lacks, and can choose the wrong order."], "structure": {"cell": {"a": 4.381, "b": 4.801, "c": 8.573}, "sites": [["Y", "4i", 0, 0, 0.3078], ["Co", "4g", 0, 0.2546, 0], ["Cu", "2b", 0, 0.5, 0.5]], "relaxed_in": "r²SCAN", "starting_structure": "a calculated one from the Alexandria database", "slab": {"atoms": 30, "thickness_A": 12.6, "surface_cell": {"a": 4.38, "b": 9.83, "gamma": 90.0}}}, "values": {"surface_energy_J_per_m2": 1.4, "work_function_eV": 3.51, "tensile_surface_stress_averaged_over_directions_N_per_m": 1.1, "outer_atoms_move_out_from_slab_middle_A": {"Cu": -0.29}, "moment_within_spheres_of_topmost_atoms_μB": {"Co": 1.58}, "their_moment_within_spheres_in_the_crystal_μB": {"Co": 1.46}}, "ground_state": {"method": "r²SCAN", "program": "dft", "energy_above_hull_meV_per_atom": 64, "magnetic_order": "antiferromagnetic"}, "notes_on_the_results": {"notes": ["The cut breaks 18.6 Y–Cu (2.91 to 3.43 Å), 9.3 Co–Cu (2.51 Å), 9.3 Y–Co (2.91 Å), 9.3 Y–Y (3.40 Å) and 4.6 Co–Co (2.44 Å) bonds per nm², for the two new faces together.", "Another cut of this face gives 1.42 J/m², as the mean of its two sides."]}, "run_times": {"this_property": ["The learned potential PET-OMat, first guess at the structure, which DFT may not use (10 atoms): 7 s on 4 vCPUs (Intel Xeon).", "The learned potential PET-OMat, screening and relaxations of candidate slabs, 3 runs (at most 96 atoms): from 45 s (1 face) to 2.6 min (13 faces) on 16 vCPUs, summing to 4.5 min.", "r²SCAN relaxation in a fixed cell (20 atoms, 72 k-points, spin-polarised, cell with vacuum, 5 steps): 3.5 min on 4 vCPUs (Intel Xeon 6975P-C).", "r²SCAN single point, 3 runs (spin-polarised): from 82 s (10 atoms, 1,248 k-points) to 14 min (20 atoms, 156 k-points, cell with vacuum) on 4 vCPUs, summing to 17 min.", "r²SCAN relaxation in a fixed cell, 4 runs (spin-polarised, cell with vacuum): from 3.4 min (40 atoms, 32 k-points, 5 steps) to 5.6 min (30 atoms, 36 k-points, 6 steps) on 16 vCPUs, summing to 17 min.", "r²SCAN single point, 5 runs (spin-polarised): from 57 s (10 atoms, 1,224 k-points) to 6.7 min (40 atoms, 72 k-points, cell with vacuum) on 16 vCPUs, summing to 19 min.", "Together these used 12 vCPU-hours.", "These runs were for 5 cuts of its faces together."]}}